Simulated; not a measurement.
{"material": "amorphous SiO₂/largely crystalline HfO₂ with an oxide layer of 50% Bi and 50% Ge", "family": "dipole layers between amorphous silica and largely crystalline hafnia", "design": {"dopant": "Ge", "codopant": "Bi", "share": 50}, "added_cations_1e14_per_cm2": {"Bi": 3.63, "Ge": 3.63}, "method": "Learned potentials made this structure. NEP89 quenched the two films, and PET-MAD relaxed them, and then, with every mass set to 25 u, melted the middle of the stack at 5000 K, held it at 3200 K for 4.5 ps, cooled it to 1400 K in 9 ps and then to 100 K, and relaxed it. r²SCAN at 500 eV (PAW, Γ point, dipole correction) then relaxed it for up to 12 steps, towards 0.12 eV/Å. Atoms tagged 0 stayed where the potentials put them, and those tagged 2 moved as one body. The undoped stacks' and crystalline oxides' values were calculated beforehand in the DFT code, with the same PAW files. A threshold shift is the vacuum step of a blank, which is the same stack with a layer of HfO₂, less this stack's.", "check_against_measurements": "This method missed its check: for six elements, differences between mean shifts were 0.32 V off, where 0.25 was allowed and predicting no change gives 0.44. That supports a large change's direction, and not its size. The other quantities are unchecked. No measured shift was compared for Bi. No measured shift was compared for Ge.", "limits": "There is no silicon channel, gate metal or fixed charge, and the layer was put at the interface by hand. The potentials have no explicit long-range electrostatics. PET-MAD's energies favour large dipoles more than r²SCAN's do, so it probably exaggerates differences between layers. The slab's free faces can set its gap. The melt's height is fixed by an assumed volume for each oxide, which the added thickness mostly repeats.", "note": "This is one small glass. Its step scatters from glass to glass by 0.6 to 1.2 V, depending on the layer, so only the mean of many is a prediction. A state's shares are as the DFT code divides it among the atoms, and another division would give other shares.", "zero_of_the_shifts": "The blank only adds HfO₂ to HfO₂, which should shift nothing, yet its vacuum step lies 0.26 ± 0.05 V from that of the stack with no layer, for an unknown cause. So the zero of these shifts is unsure by about that much, and those from the blank were mostly more negative than the measured ones.", "threshold_shift_of_all_cells_V": {"mean": -0.493, "standard_error": 0.067, "cells": 128, "mean_from_the_stack_with_no_layer": -0.228}, "r2SCAN": {"vacuum_step_hafnia_less_silica_eV": -1.528, "slab_gap_eV": 3.361, "highest_filled_state_shares": {"O": 0.94, "Si": 0.0, "Hf": 0.06, "Bi": 0.0, "Ge": 0.0}, "lowest_empty_state_shares": {"O": 0.43, "Si": 0.01, "Hf": 0.05, "Bi": 0.49, "Ge": 0.02}, "threshold_shift_V": -0.396, "largest_force_left_eV_per_angstrom": 0.111, "dopants": {"Bi": {"effective_coordination_number": 3.18, "oxygen_bond_angstrom": 2.143, "share_of_its_oxygens_on_Si": 0.42, "share_of_its_oxygens_on_Hf": 0.5}, "Ge": {"effective_coordination_number": 4.62, "oxygen_bond_angstrom": 1.812, "share_of_its_oxygens_on_Si": 0.13, "share_of_its_oxygens_on_Hf": 0.73}}, "Si_O_Si_bridges": 43, "oxygens_on_one_Si": 10, "O_O_bonds": 0}, "structure_from_the_learned_potentials": {"cell_angstrom": [10.5, 10.5, 29.0], "elements": "O O O O O Si O Si O O O O Si O Si O Si O Si O O O O Si O Si Si Si O Si O O O Si O Si Si O Si Si O O Si O O Si O Si O O O O O O O Si Si O O O O Si O O O O O O Si O O Si O O O O Hf O Hf Hf Hf Hf O O O O O O O Hf O O O O O O Hf O Hf Hf O O O O O O Hf O O O O Hf O Hf O O O Hf O Hf O O O O Hf O O O O O Hf Hf Hf O O Hf Hf O O Hf O Hf Hf Hf O O O Bi O O Ge O Bi Ge O Bi O Ge Bi O O O Ge O O O", "tags": "1110100010101001100111111110100100011111110100100011001110100000010000101121112222212122212111212212111121221121212122222211221222121111121121121111111111111111111111", "positions_angstrom": [[4.245, 2.035, 9.969], [2.349, 7.844, 9.78], [5.688, 6.336, 11.406], [7.817, 4.798, 7.837], [0.397, 3.831, 11.917], [1.522, 1.25, 6.086], [5.402, 3.393, 7.58], [4.64, 0.647, 6.218], [5.431, 1.543, 12.241], [2.52, 8.545, 5.266], [4.215, 4.865, 9.598], [1.077, 5.396, 6.567], [4.434, 0.549, 9.304], [9.558, 6.74, 7.798], [8.636, 4.002, 6.681], [9.458, 1.08, 9.276], [3.709, 8.012, 16.234], [3.071, 0.876, 5.972], [10.462, 2.067, 8.44], [2.322, 7.795, 17.028], [4.056, 9.357, 15.39], [7.614, 6.614, 9.725], [5.974, 9.714, 12.957], [0.363, 4.276, 10.341], [6.895, 3.263, 14.328], [1.793, 6.783, 10.845], [6.189, 0.169, 11.688], [1.106, 8.886, 5.984], [7.956, 5.362, 12.29], [4.436, 5.568, 5.585], [0.708, 10.421, 5.524], [0.749, 2.942, 9.544], [4.964, 9.688, 5.584], [10.241, 6.297, 6.379], [1.336, 2.779, 5.481], [9.712, 8.311, 11.997], [4.359, 5.424, 11.147], [9.845, 9.461, 10.844], [5.081, 2.761, 11.183], [9.3, 0.473, 10.788], [3.108, 6.32, 11.685], [9.45, 4.86, 9.819], [2.011, 4.146, 6.113], [10.178, 1.346, 11.832], [1.316, 8.785, 7.61], [4.153, 4.334, 8.065], [2.067, 1.867, 12.972], [5.995, 3.208, 6.056], [0.04, 7.7, 5.601], [4.352, 5.691, 7.206], [0.478, 7.295, 11.672], [9.891, 8.924, 13.484], [7.597, 3.036, 5.95], [9.241, 5.176, 5.712], [3.054, 10.217, 9.17], [0.558, 2.39, 12.713], [7.323, 6.489, 11.337], [9.753, 3.099, 7.422], [8.165, 7.784, 11.897], [5.626, 4.54, 5.191], [3.855, 8.33, 7.505], [4.02, 8.399, 5.876], [4.667, 7.1, 5.139], [5.421, 1.825, 5.452], [1.115, 1.322, 7.631], [5.449, 10.242, 10.304], [2.792, 3.655, 7.466], [5.012, 0.698, 7.802], [2.661, 8.774, 8.528], [3.067, 4.83, 5.071], [4.302, 3.98, 11.958], [8.626, 5.834, 8.767], [1.833, 1.448, 16.324], [5.768, 2.991, 19.91], [2.261, 2.03, 23.927], [5.781, 1.264, 16.245], [4.077, 9.37, 19.841], [7.497, 0.333, 18.348], [7.511, 8.427, 23.5], [2.259, 5.841, 22.405], [0.51, 8.428, 23.503], [0.511, 3.177, 23.503], [7.511, 6.954, 22.112], [0.476, 0.218, 18.406], [0.51, 9.679, 21.918], [0.234, 7.668, 18.568], [0.511, 1.706, 22.113], [5.762, 7.282, 23.927], [0.511, 4.429, 21.92], [7.401, 4.197, 19.735], [9.258, 9.721, 23.874], [5.738, 8.354, 19.954], [2.404, 8.184, 19.61], [4.892, 8.028, 17.45], [9.26, 2.03, 23.926], [9.434, 1.588, 16.547], [4.011, 8.427, 23.504], [7.51, 1.704, 22.112], [5.904, 10.142, 14.893], [5.76, 5.841, 22.405], [7.794, 0.448, 14.789], [0.521, 2.766, 18.178], [5.802, 5.446, 20.183], [8.444, 5.518, 18.189], [2.26, 7.28, 23.929], [9.116, 8.32, 20.242], [5.76, 0.592, 22.402], [9.26, 7.28, 23.928], [7.323, 2.881, 17.893], [3.973, 0.236, 18.324], [4.008, 4.427, 21.921], [0.527, 9.36, 19.848], [7.51, 9.678, 21.917], [4.02, 4.266, 19.748], [4.008, 9.677, 21.919], [2.287, 3.852, 15.423], [2.258, 9.722, 23.877], [2.26, 0.592, 22.403], [0.511, 6.955, 22.114], [9.26, 0.592, 22.401], [5.76, 2.031, 23.927], [5.76, 4.473, 23.879], [5.729, 0.377, 20.246], [9.277, 0.296, 20.293], [7.51, 3.176, 23.503], [4.011, 1.705, 22.114], [2.286, 3.005, 19.968], [4.01, 6.953, 22.116], [7.508, 4.428, 21.92], [2.257, 4.472, 23.88], [5.671, 1.534, 18.458], [9.261, 5.841, 22.404], [7.384, 9.45, 19.861], [7.773, 7.995, 18.229], [2.233, 5.604, 20.237], [0.38, 3.004, 16.086], [7.597, 2.219, 15.826], [9.26, 4.47, 23.876], [2.243, 0.23, 20.26], [9.264, 1.497, 18.623], [5.761, 9.722, 23.876], [2.278, 1.483, 18.527], [0.589, 4.184, 19.752], [4.011, 3.176, 23.504], [0.911, 5.307, 18.097], [3.989, 2.82, 18.111], [10.407, 2.58, 14.177], [4.162, 4.831, 16.201], [7.745, 0.514, 11.304], [9.25, 6.995, 15.787], [1.986, 6.713, 18.496], [9.39, 5.644, 20.317], [9.256, 9.191, 15.419], [9.192, 6.946, 19.086], [3.977, 6.694, 15.32], [3.156, 1.951, 14.755], [6.655, 5.959, 16.39], [6.523, 7.597, 17.048], [7.896, 3.325, 12.44], [6.522, 3.352, 10.784], [9.037, 4.07, 15.937], [1.401, 5.45, 10.026], [8.444, 5.618, 16.388], [9.182, 3.097, 19.893], [6.968, 8.652, 15.696], [3.587, 5.571, 18.128]]}, "structure_after_r2SCAN": {"cell_angstrom": [10.5, 10.5, 29.0], "elements": "O O O O O Si O Si O O O O Si O Si O Si O Si O O O O Si O Si Si Si O Si O O O Si O Si Si O Si Si O O Si O O Si O Si O O O O O O O Si Si O O O O Si O O O O O O Si O O Si O O O O Hf O Hf Hf Hf Hf O O O O O O O Hf O O O O O O Hf O Hf Hf O O O O O O Hf O O O O Hf O Hf O O O Hf O Hf O O O O Hf O O O O O Hf Hf Hf O O Hf Hf O O Hf O Hf Hf Hf O O O Bi O O Ge O Bi Ge O Bi O Ge Bi O O O Ge O O O", "tags": "1110100010101001100111111110100100011111110100100011001110100000010000101121112222212122212111212212111121221121212122222211221222121111121121121111111111111111111111", "positions_angstrom": [[4.21, 2.046, 9.945], [2.418, 7.841, 9.789], [5.662, 6.403, 11.36], [7.817, 4.798, 7.837], [0.494, 3.848, 11.842], [1.522, 1.25, 6.086], [5.402, 3.393, 7.58], [4.64, 0.647, 6.218], [5.475, 1.512, 12.147], [2.52, 8.545, 5.266], [4.223, 4.858, 9.598], [1.077, 5.396, 6.567], [4.405, 0.562, 9.278], [9.558, 6.74, 7.798], [8.636, 4.002, 6.681], [9.443, 1.069, 9.217], [3.887, 7.615, 15.844], [3.071, 0.876, 5.972], [10.462, 2.067, 8.44], [2.477, 7.273, 16.544], [4.203, 9.015, 15.098], [7.621, 6.624, 9.72], [5.994, 9.602, 12.739], [0.412, 4.3, 10.276], [7.125, 3.044, 14.013], [1.817, 6.744, 10.78], [6.228, 0.156, 11.565], [1.106, 8.886, 5.984], [7.854, 5.368, 12.277], [4.436, 5.568, 5.585], [0.708, 10.421, 5.524], [0.765, 2.94, 9.517], [4.964, 9.688, 5.584], [10.241, 6.297, 6.379], [1.336, 2.779, 5.481], [9.762, 8.28, 11.91], [4.38, 5.423, 11.139], [9.872, 9.423, 10.746], [5.123, 2.748, 11.114], [9.334, 0.435, 10.715], [3.077, 6.24, 11.675], [9.466, 4.871, 9.826], [2.011, 4.146, 6.113], [10.225, 1.338, 11.712], [1.316, 8.785, 7.61], [4.153, 4.334, 8.065], [2.243, 1.782, 12.53], [5.995, 3.208, 6.056], [0.04, 7.7, 5.601], [4.352, 5.691, 7.206], [0.466, 7.215, 11.55], [10.074, 8.897, 13.36], [7.597, 3.036, 5.95], [9.241, 5.176, 5.712], [3.027, 10.228, 9.163], [0.725, 2.344, 12.511], [7.302, 6.533, 11.327], [9.753, 3.099, 7.422], [8.199, 7.791, 11.886], [5.626, 4.54, 5.191], [3.855, 8.33, 7.505], [4.02, 8.399, 5.876], [4.667, 7.1, 5.139], [5.421, 1.825, 5.452], [1.115, 1.322, 7.631], [5.479, 10.253, 10.194], [2.792, 3.655, 7.466], [5.012, 0.698, 7.802], [2.661, 8.774, 8.528], [3.067, 4.83, 5.071], [4.423, 3.979, 11.948], [8.626, 5.834, 8.767], [2.045, 1.247, 16.023], [5.972, 2.598, 19.544], [2.482, 1.611, 23.492], [5.937, 1.041, 15.888], [4.327, 8.932, 19.386], [7.733, -0.016, 17.895], [7.732, 8.009, 23.065], [2.48, 5.422, 21.97], [0.732, 8.01, 23.068], [0.732, 2.758, 23.067], [7.732, 6.536, 21.677], [0.69, -0.287, 17.955], [0.731, 9.26, 21.483], [0.496, 7.106, 18.208], [0.732, 1.287, 21.678], [5.983, 6.864, 23.491], [0.732, 4.01, 21.485], [7.61, 3.815, 19.294], [9.48, 9.303, 23.439], [6.004, 7.961, 19.55], [2.659, 7.768, 19.117], [5.012, 7.642, 17.132], [9.481, 1.611, 23.491], [9.672, 1.383, 16.203], [4.232, 8.008, 23.068], [7.731, 1.286, 21.677], [6.016, 9.889, 14.675], [5.981, 5.422, 21.969], [7.96, 0.145, 14.553], [0.761, 2.271, 17.924], [6.013, 5.06, 19.746], [8.615, 5.178, 17.777], [2.481, 6.862, 23.494], [9.368, 7.919, 19.82], [5.981, 0.173, 21.967], [9.482, 6.862, 23.493], [7.442, 2.605, 17.494], [4.223, -0.165, 17.9], [4.23, 4.008, 21.486], [0.81, 8.89, 19.411], [7.731, 9.259, 21.482], [4.254, 3.851, 19.323], [4.23, 9.258, 21.484], [2.601, 3.594, 15.066], [2.479, 9.304, 23.442], [2.481, 0.173, 21.968], [0.732, 6.536, 21.678], [9.482, 0.174, 21.966], [5.981, 1.613, 23.492], [5.981, 4.054, 23.444], [5.973, -0.028, 19.814], [9.496, -0.124, 19.877], [7.731, 2.758, 23.068], [4.232, 1.286, 21.678], [2.528, 2.611, 19.603], [4.231, 6.535, 21.681], [7.729, 4.009, 21.484], [2.478, 4.053, 23.444], [5.886, 1.177, 18.064], [9.482, 5.423, 21.969], [7.634, 9.088, 19.431], [7.987, 7.644, 17.831], [2.36, 5.211, 19.736], [0.696, 2.943, 15.927], [7.839, 1.976, 15.491], [9.481, 4.052, 23.441], [2.464, -0.202, 19.828], [9.532, 1.068, 18.226], [5.982, 9.304, 23.441], [2.536, 1.08, 18.132], [0.797, 3.741, 19.362], [4.232, 2.758, 23.069], [1.141, 4.697, 17.505], [4.2, 2.427, 17.742], [10.759, 2.457, 14.033], [4.495, 4.48, 15.759], [7.79, 0.5, 11.243], [9.434, 6.747, 15.396], [2.193, 6.21, 18.018], [9.605, 5.213, 19.892], [9.372, 9.02, 15.281], [9.382, 6.54, 18.695], [4.287, 6.355, 14.905], [3.273, 1.643, 14.352], [6.836, 5.661, 16.001], [6.665, 7.268, 16.717], [8.048, 3.341, 12.143], [6.549, 3.298, 10.624], [9.248, 3.81, 15.601], [1.446, 5.45, 9.884], [8.627, 5.367, 15.967], [9.366, 2.688, 19.466], [7.089, 8.382, 15.422], [3.813, 5.155, 17.698]]}, "run_times": ["melt and quench of 2 cells with the learned potential PET-MAD, 64 runs (166 atoms): 2,166 to 7,622 s each on 4 vCPUs (AMD EPYC, Intel Xeon).", "r²SCAN relaxation, 128 runs (166 atoms): 136 to 1,329 s each on 16 vCPUs (AMD EPYC, Intel Xeon).", "HSE06 single point, 4 runs (166 atoms): 404 to 640 s each on 16 vCPUs (AMD EPYC, Intel Xeon)."]}